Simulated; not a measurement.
{"step": "NH3* + F* → NH2* + HF*", "face": "TaSi₂(10-12)", "about": "Part of a network of reactions for the thermal atomic layer deposition of TaSi2 on itself. The slab was cut from the crystal at rev-vdW-DF2's lattice (a = 4.800, c = 6.586 Å), and is 7.6 Å thick, with its lowest 52% of atoms held and Si outermost. In rev-vdW-DF2 it had the lowest surface energy of 24 endings of 6 low-index faces that aren't polar, each in its smallest cell, at chemical potentials midway between those of the film's equilibria with its two neighbouring solids. In rev-vdW-DF2's tests of this slab with Cl, CO and an adatom, a finer k-mesh than the energies' moved an energy of adsorption by up to 0.009 eV (0.6%), a wider cell (where the site was the same) by 0.01 eV (0.7%), and more held layers by 0.06 eV (3.8%), where the percentages are of those energies' mean size.", "method": "Plane-wave PAW DFT in our DFT code. rev-vdW-DF2 made the structures and vibrations, from starts that learned potentials proposed, and r²SCAN+rVV10, optB88-vdW and RPBE are single points on those structures. optB88-vdW is close kin to rev-vdW-DF2, so their agreement shows little, and RPBE has no dispersion, so it binds large fragments too weakly. A star marks what is adsorbed. Each fragment is alone in its cell on a clean face, where a film that grows is crowded and rough. Energies are electronic, with no zero-point energy unless they say so. The slab is Ta27Si60, with its lowest 45 atoms held, in a cell of 1.53 nm² by 22.5 Å, with a dipole correction. Its k-mesh is 2×2 shifted for structures and 3×3 shifted for energies, which are extrapolated from a Gaussian smearing of 0.2 eV. Each energy had a search for lower electronic states. rev-vdW-DF2's also tested for a magnet, and the other methods have spin only where it found one. Wavenumbers are with the slab held still, so by the reduced mass the stretch of a bond to one of its atoms is too low, by up to about half where that atom is much the lighter. Reactants and products are each at their lowest found, and apart, from runs that aren't among those timed here. Atoms count as bonded within 1.22 times the sum of their covalent radii plus 0.1 Å, and hollows of different stacking aren't told apart.", "search": "The learned potential PET-MAD began 18 scans and 40 guesses with the bonds half made, and refined the lowest, which it also tried at 24 other places. Another learned potential climbed from 32 copies of the lowest tops. DFT tried 4 of the lowest paths, and a lower one may exist. Moves between sites and conformers are taken to be faster than the step. One calculator jumped between all these structures, which is the likely cause of any warning on its trajectory's energy.", "known_errors": ["Against 15 barriers of small molecules on Ru, Rh, Ir and NiAl, derived from measurements (three are those of functionals that match molecular beams, one of them RPBE), the mean absolute error was 0.41 eV (46% of the mean size) in rev-vdW-DF2, 0.50 (55%) in r²SCAN+rVV10, 0.35 (39%) in optB88-vdW and 0.16 (18%) in RPBE. On average rev-vdW-DF2 put the 7 from the gas 0.56 eV (77%) too low, the 5 splittings on the surface 0.29 eV (31%) too low and the 3 recombinations 0.28 eV (22%) too high. In rev-vdW-DF2, 29 differences between them of over 0.2 eV (0.87 on average) were 58% off, and 86% had the right sign. So rev-vdW-DF2 missed our pass mark (0.2 eV and 25%, with differences under 50% off and 85% right in sign). RPBE met it. Trends between faces are barely tested. No measured case had a halogen, a precursor or a large ligand, or was on Mo or a silicide.", "A random 162 steps were searched again on PET-MAD alone, about three times as hard and from another seed. In rev-vdW-DF2 its top was over 0.1 eV lower (about 14% of a typical barrier) in 24, and that much higher in 11. Only 10 of the lower ones were converged saddles that lead to the products, and those were at most 0.5 eV lower.", "As a test of the program alone, VASP made r²SCAN+rVV10 single points on the same structures for 1099 steps of smaller fragments without spin. Its barriers differed from our DFT code's by a mean 0.004 eV (0.6% of their mean size), and by at most 0.03."], "outcome": "The top is a saddle that was converged on DFT's forces, with a negative curvature along its mode. DFT relaxations from its two sides gave the structures before and after it. Those could stop at 0.05 eV/Å, so either may be a shelf and no true minimum. The saddle's mode hardly changes the reacting N–H or H–F distance, so it's mainly another motion, such as a turn, a slide or an approach to the slab.", "top_above_the_reactants_eV": {"rev-vdW-DF2": 1.25, "r²SCAN+rVV10": 1.33, "optB88-vdW": 1.26, "RPBE": 1.17, "range": "0.16 eV, 13% of their mean size (0.08 eV without RPBE)"}, "reaction_energy_eV": {"rev-vdW-DF2": 0.64, "r²SCAN+rVV10": 0.65, "optB88-vdW": 0.69, "RPBE": 0.67, "range": "0.05 eV, 8% of their mean size (0.05 eV without RPBE)", "signs": "agree"}, "rates": {"about": "By transition-state theory, at kT/h over the highest in free energy of the top and the two sides, with no tunnelling, diffusion or count of equivalent paths. Where two fragments meet, a constant is per site, and is to be multiplied by both coverages. The adsorbate's atoms vibrate harmonically on a rigid slab, with imaginary modes and those under 50 cm⁻¹ raised to that, which understates the entropy of what is loosely bound.", "°C": [200, 300, 400], "forward": {"rev-vdW-DF2_zero_point_change_to_the_top_eV": -0.09, "rev-vdW-DF2_prefactor_over_the_top_at_300_°C_per_s": "5.4e+12", "log10_rate_constant_per_s": {"rev-vdW-DF2": [0.3, 2.5, 4.0], "r²SCAN+rVV10": [-0.6, 1.8, 3.4], "optB88-vdW": [0.2, 2.4, 3.9], "RPBE": [1.2, 3.3, 4.7], "range": [1.8, 1.5, 1.3], "range_without_RPBE": [0.9, 0.7, 0.6]}}, "backward": {"rev-vdW-DF2_zero_point_change_to_the_top_eV": 0.0, "rev-vdW-DF2_prefactor_over_the_top_at_300_°C_per_s": "5.8e+11", "log10_rate_constant_per_s": {"rev-vdW-DF2": [5.3, 6.4, 7.1], "r²SCAN+rVV10": [4.5, 5.7, 6.6], "optB88-vdW": [5.6, 6.6, 7.4], "RPBE": [6.5, 7.4, 8.0], "range": [2.0, 1.7, 1.4], "range_without_RPBE": [1.1, 0.9, 0.8]}}}, "in_rev-vdW-DF2": {"apart": {"NH3*": "N to 1 Ta", "F*": "F to 1 Si", "HF*": "no bond to the slab", "NH2*": "N to 1 Si and 1 Ta"}, "along_the_path": {"before": {"eV_against_the_top_on_the_structures_mesh": -0.95, "parting_N1–H3_Å": 1.04, "forming_H3–F5_Å": 1.74, "bonded": "N to 1 Si; F to 1 Ta"}, "top": {"eV_against_the_top_on_the_structures_mesh": 0.0, "parting_N1–H3_Å": 1.59, "forming_H3–F5_Å": 1.0, "bonded": "N to 1 Si"}, "after": {"eV_against_the_top_on_the_structures_mesh": -0.16, "parting_N1–H3_Å": 1.62, "forming_H3–F5_Å": 0.99, "bonded": "N to 1 Si"}}, "at_the_top": {"bonds_to_the_slab_Å": {"N1–Si(s)": [1.8]}, "own_bonds_Å": {"N1–H2": 1.03, "N1–H4": 1.02, "H3–F5": 1.0}, "bader_charge_e": -0.8, "bader_charges_e": {"N1": -1.44, "H2": 0.37, "H3": 0.66, "H4": 0.37, "F5": -0.77}, "work_function_eV": {"clean": 4.94, "with_it": 4.87}, "largest_move_of_a_slab_atom_Å": 0.15, "wavenumbers_cm-1": "49i 70 108 118 315 329 528 687 788 1047 1067 1507 2596 3352 3441", "structure_Å": "N1 0.00 0.00 1.84; H2 -0.74 -0.48 2.38; H3 -0.31 1.52 2.18; H4 0.91 -0.38 2.14; F5 -0.67 2.45 2.26; Si(s) -0.31 0.02 0.07"}}, "run_times": ["a search for a fragment's poses with the learned potential PET-MAD (91 atoms): 126 s on 16 vCPUs (AMD EPYC).", "a search for a step's saddles with the learned potential PET-MAD (92 atoms): 2,026 s on 16 vCPUs (Intel Xeon).", "rev-vdW-DF2 search for a saddle and its ends in our DFT code, with the learned potential PET-MAD choosing the steps (92 atoms): 1,184 s on 16 vCPUs (AMD EPYC).", "rev-vdW-DF2 relaxation of a slab in our DFT code (87 atoms): 36 s on 16 vCPUs (AMD EPYC).", "rev-vdW-DF2 single point on a slab in our DFT code, with a search for lower electronic states, 3 runs (87 to 92 atoms): 24 to 913 s each on 16 vCPUs (AMD EPYC, Intel Xeon).", "r²SCAN+rVV10 single point on a slab in our DFT code, with a search for lower electronic states, 2 runs (87 to 92 atoms): 109 to 163 s each on 16 vCPUs (AMD EPYC).", "optB88-vdW single point on a slab in our DFT code, with a search for lower electronic states, 2 runs (87 to 92 atoms): 45 to 71 s each on 16 vCPUs (AMD EPYC).", "RPBE single point on a slab in our DFT code, with a search for lower electronic states, 2 runs (87 to 92 atoms): 39 to 106 s each on 16 vCPUs (AMD EPYC, Intel Xeon).", "searches for saddles and their ends with a learned potential, and not DFT (92 atoms): 31 s on one shared H100.", "rev-vdW-DF2 force constants of an adsorbate by finite differences in our DFT code (92 atoms): 574 s on 16 vCPUs (AMD EPYC)."]}